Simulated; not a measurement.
{"formula": "Al2O3", "crystal": "Al2O3", "space_group": "R-3c", "property": "how much a point defect lowers the lattice thermal conductivity", "of": {"defect": "Mn on Al's site", "site": "12c (0, 0, 0.1482)", "charge": -1, "unpaired_electrons": 5, "guest's_distance_from_that_site_in_r²SCAN_Å": 0.19, "masses_amu": {"Mn": 54.9, "Al": 27.0}, "1e20_per_cm3_as_percent_of_the_atoms": 0.085}, "series": ["Defects on Al's site in Al2O3, at a charge of −1, as scatterers of heat", "Mn on Al's site in Al2O3, at each charge, as a scatterer of heat", "Mn on Al's site in different crystals, at a charge of −1, as a scatterer of heat"], "method": {"programs": "VASP 6.6.1 for the forces, phono3py 4.13 for three-phonon scattering and the Boltzmann equation, FourPhonon 1.3 for four-phonon scattering, and our own scripts for the sum over the three lowest branches, isotope scattering (by Tamura's formula), relaxations, force constants and T-matrix", "steps": ["The defect's spin and starting structure were taken from a separate search of ours in VASP, among several structures. By that search's energies in r²SCAN, set against HSE06's band edges, this is its stable charge for Fermi levels from 4.26 to 8.11 eV above the valence-band top, in a gap of 8.11 eV.", "It was relaxed in r²SCAN in supercells of 80 and 160 sites, and from r²SCAN's structure in HSE06 and in PBEsol in 80, each at that method's own lattice constants, in a uniform background charge, with its spin held. Its distances and stretching constants are given for the large supercell in r²SCAN, and for the small one in the other two. ", "In each of those, force constants were calculated for the guest and its first neighbours, and for any far-moved or spin-bearing atoms and their neighbours, by moves of ±0.02 Å, with symmetry used for equivalent atoms. In r²SCAN's small supercell that was done for the nearest 11 atoms, out to about the second neighbours, and every method takes the outer ones' part from there. HSE06 and PBEsol take the change from the small supercell to the large one from r²SCAN. Further out, to about 8 Å, the change in the force constants comes from the defect's strain and the pure crystal's third-order constants.", "Each phonon's rate of scattering is the T-matrix's, which holds to all orders for one defect in an endless crystal (after Mingo and others, 2010). It's averaged over the defect's orientations, multiplied by the concentration, and added to the phonon's other rates. A rate that is given for a frequency is a weighted mean over the phonons within about 12% of it, each scaled to it as the fourth power (or within about 20% and as the square, for the pure crystal's). So near a sharp resonance it can be far from the rate at that very frequency. Mass and bonds interfere, so their separate parts don't add up to the whole. A resonance here is a frequency at which one scattering channel's phase shift rises through an odd multiple of π/2, where that channel scatters as strongly as it can. It may be sharp or very broad, and is counted only if the shift goes on by at least 0.1π before it falls back. The shifts are found with the crystal's spectrum smoothed over about 0.2% of its highest frequency, so a resonance that needs a sharper feature of that spectrum, such as a flat band's edge, isn't counted. In 200 tests on coarser grids of frequencies and wavevectors, 96% gave the same result within 3%. In the others the lowest resonance moved by up to 60%, or was found on only one grid.", "The pure crystal was relaxed in each method, at 0 K and with no thermal expansion. HSE06's was relaxed in r²SCAN with the hybrid's change in the forces and stress added, as found in a supercell of 80 atoms.", "Its harmonic force constants come from moving each atom by ±0.02 Å, in r²SCAN in a supercell of 160 atoms. HSE06's and PBEsol's are those, plus the method's own difference from r²SCAN in 80 atoms. Each supercell has one k-point, away from Γ, and a cutoff of 420 eV. The dipoles' long-range part has VASP's Born charges in PBEsol, and the electronic permittivity in r²SCAN from our DFT code. It's multiplied by 1.01 in HSE06 and 0.92 in PBEsol, as fitted to their distant force constants.", "Its third- and fourth-order constants were fitted to the forces in small, randomly shaken supercells, in r²SCAN and in PBEsol. HSE06 has no fit of its own. It takes r²SCAN's, with the third order multiplied by 0.99, the ratio of the two methods' cubic forces in one shaken supercell.", "The conductivity is the lattice's alone, with three-phonon, four-phonon and natural isotope scattering, and is a mean over directions unless one is named. Relaxation times were summed over a mesh of 2,535 wavevectors, except in the three lowest branches, which our own script summed over 6,000 distinct ones that crowd towards Γ. There the three- and four-phonon rates are interpolated, with the three-phonon ones near Γ calculated on meshes two and four times as fine. For longer waves than were calculated, both are taken to fall as the square of the frequency. What the full solution of the Boltzmann equation adds to the relaxation times' result was taken from a mesh of 441 wavevectors, and the tunnelling between branches was added."], "known_error": "This method missed our pass mark against measurements at 300 K. For 11 impurities that give few free carriers, r²SCAN's added thermal resistivity is typically off by a factor of 1.6, either way, where the mark was 1.5. The worst three are off by 2.5 to 3, and the conductivity itself typically by 22%. Of 21 pairs of their samples that differ clearly, 15 are in the right order. A twelfth impurity gave no result. No oxide is in that check. It's much worse for dopants that give free carriers. For five in Si, 3C-SiC and GaN, the measured added resistivity is typically four times r²SCAN's, and can be far more, probably because the carriers' own scattering is left out. So these values aren't those of a crystal with that many free carriers. The change in the force constants is cut off beyond the nearest atoms, in every method alike. Against r²SCAN's own forces for a frozen sound wave, on ten dopants, that put the bonds' part of the scattering off by about 10% in the middle of the acoustic band, and by a typical factor of 1.5 (2.7 at worst) at the lowest frequencies tested, either way. Against published calculations of 12 defects, r²SCAN's added resistivity is within 40% for nine. For three shallow dopants it's about two to four times smaller than theirs, which we haven't explained."}, "results": {"r²SCAN": {"mean_conductivity_at_300_K_without_free_carriers_W_per_m_K": {"pure": 38.8, "1e17 per cm³": 38.8, "1e18 per cm³": 38.7, "1e19 per cm³": 37.7, "1e20 per cm³": 31.7, "1e21 per cm³": 18.9}, "defects_per_cm3_that_lower_it_by": {"a tenth": 4.3e+19, "half": 9.1e+20}, "with_1e20_defects_per_cm3": {"fall_at_300_K_percent": 18, "added_thermal_resistivity_at_300_K_m_K_per_kW": 5.8, "conductivity_at_300_K_with_part_of_the_scattering_W_per_m_K": {"the change of mass alone": 36.0, "the change of the bonds alone": 34.8}, "other_conductivities_W_per_m_K": {"across c, at 300 K": {"pure": 38.9, "with_defects": 32.1}, "along c, at 300 K": {"pure": 38.7, "with_defects": 31.1}, "at 200 K": {"pure": 76.0, "with_defects": 54.9}, "at 400 K": {"pure": 26.5, "with_defects": 23.0}, "at 600 K": {"pure": 16.7, "with_defects": 15.3}, "with boundaries that limit free paths to 20 nm, at 300 K": {"pure": 13.3, "with_defects": 11.4}, "with boundaries that limit free paths to 100 nm, at 300 K": {"pure": 22.5, "with_defects": 18.1}, "with boundaries that limit free paths to 1000 nm, at 300 K": {"pure": 32.2, "with_defects": 25.6}}, "below_which_half_of_the_heat_is_carried_by_relaxation_times_at_300_K": {"frequency_THz": {"pure": 5.1}, "free_path_nm": {"pure": 53}}, "mean_scattering_rates_of_phonons_at_300_K_per_ns": {"2 THz": {"by_the_defects": 0.32, "by_their_mass_alone": 0.084, "by_their_bonds_alone": 0.19, "in_the_pure_crystal": 33}, "3 THz": {"by_the_defects": 2.2, "by_their_mass_alone": 0.52, "by_their_bonds_alone": 0.99, "in_the_pure_crystal": 75}, "4 THz": {"by_the_defects": 15, "by_their_mass_alone": 2.2, "by_their_bonds_alone": 3.6, "in_the_pure_crystal": 130}, "6 THz": {"by_the_defects": 170, "by_their_mass_alone": 36, "by_their_bonds_alone": 41, "in_the_pure_crystal": 260}, "8 THz": {"by_the_defects": 99, "by_their_mass_alone": 71, "by_their_bonds_alone": 87, "in_the_pure_crystal": 360}, "12 THz": {"by_the_defects": 120, "by_their_mass_alone": 33, "by_their_bonds_alone": 110, "in_the_pure_crystal": 350}}}, "lowest_resonance": {"frequency_THz": 5.2}, "the_guest's_neighbours": [{"to": "3 O", "distance_Å": 1.98, "stretching_constant_eV_per_Å2": 8.9}, {"to": "3 O", "distance_Å": 2.21, "stretching_constant_eV_per_Å2": 2.3}], "Al's_neighbours_in_the_pure_crystal": [{"to": "3 O", "distance_Å": 1.85, "stretching_constant_eV_per_Å2": 6.7}, {"to": "3 O", "distance_Å": 1.97, "stretching_constant_eV_per_Å2": 1.5}], "principal_stiffnesses_against_moving_that_atom_alone_eV_per_Å2": {"Mn": [11.7, 18.9, 18.9], "Al in the pure crystal": [20.3, 23.0, 23.0]}}, "HSE06": {"mean_conductivity_at_300_K_without_free_carriers_W_per_m_K": {"pure": 36.7, "1e17 per cm³": 36.7, "1e18 per cm³": 36.6, "1e19 per cm³": 35.7, "1e20 per cm³": 30.4, "1e21 per cm³": 18.4}, "defects_per_cm3_that_lower_it_by": {"a tenth": 4.7e+19, "half": "over 1e21"}, "with_1e20_defects_per_cm3": {"fall_at_300_K_percent": 17, "added_thermal_resistivity_at_300_K_m_K_per_kW": 5.7, "conductivity_at_300_K_with_part_of_the_scattering_W_per_m_K": {"the change of mass alone": 34.1, "the change of the bonds alone": 33.2}, "other_conductivities_W_per_m_K": {"across c, at 300 K": {"pure": 36.7, "with_defects": 30.7}, "along c, at 300 K": {"pure": 36.6, "with_defects": 29.8}, "at 200 K": {"pure": 71.3, "with_defects": 52.5}, "at 400 K": {"pure": 25.2, "with_defects": 22.0}, "at 600 K": {"pure": 15.9, "with_defects": 14.7}, "with boundaries that limit free paths to 20 nm, at 300 K": {"pure": 12.9, "with_defects": 11.2}, "with boundaries that limit free paths to 100 nm, at 300 K": {"pure": 21.5, "with_defects": 17.5}, "with boundaries that limit free paths to 1000 nm, at 300 K": {"pure": 30.5, "with_defects": 24.6}}, "below_which_half_of_the_heat_is_carried_by_relaxation_times_at_300_K": {"frequency_THz": {"pure": 5.1}, "free_path_nm": {"pure": 51}}, "mean_scattering_rates_of_phonons_at_300_K_per_ns": {"2 THz": {"by_the_defects": 0.32, "by_their_mass_alone": 0.087, "by_their_bonds_alone": 0.19, "in_the_pure_crystal": 35}, "3 THz": {"by_the_defects": 2.2, "by_their_mass_alone": 0.54, "by_their_bonds_alone": 0.99, "in_the_pure_crystal": 80}, "4 THz": {"by_the_defects": 15, "by_their_mass_alone": 2.3, "by_their_bonds_alone": 3.5, "in_the_pure_crystal": 140}, "6 THz": {"by_the_defects": 160, "by_their_mass_alone": 39, "by_their_bonds_alone": 41, "in_the_pure_crystal": 280}, "8 THz": {"by_the_defects": 98, "by_their_mass_alone": 69, "by_their_bonds_alone": 83, "in_the_pure_crystal": 380}, "12 THz": {"by_the_defects": 120, "by_their_mass_alone": 32, "by_their_bonds_alone": 110, "in_the_pure_crystal": 380}}}, "lowest_resonance": {"frequency_THz": 5.2}, "the_guest's_neighbours": [{"to": "3 O", "distance_Å": 1.98, "stretching_constant_eV_per_Å2": 9.2}, {"to": "3 O", "distance_Å": 2.2, "stretching_constant_eV_per_Å2": 2.3}], "Al's_neighbours_in_the_pure_crystal": [{"to": "3 O", "distance_Å": 1.85, "stretching_constant_eV_per_Å2": 6.4}, {"to": "3 O", "distance_Å": 1.97, "stretching_constant_eV_per_Å2": 1.4}], "principal_stiffnesses_against_moving_that_atom_alone_eV_per_Å2": {"Mn": [11.8, 19.1, 19.1], "Al in the pure crystal": [19.9, 22.7, 22.7]}}, "PBEsol": {"mean_conductivity_at_300_K_without_free_carriers_W_per_m_K": {"pure": 35.9, "1e17 per cm³": 35.9, "1e18 per cm³": 35.8, "1e19 per cm³": 34.9, "1e20 per cm³": 29.3, "1e21 per cm³": 17.4}, "defects_per_cm3_that_lower_it_by": {"a tenth": 4.3e+19, "half": 9e+20}, "with_1e20_defects_per_cm3": {"fall_at_300_K_percent": 18, "added_thermal_resistivity_at_300_K_m_K_per_kW": 6.2, "conductivity_at_300_K_with_part_of_the_scattering_W_per_m_K": {"the change of mass alone": 33.4, "the change of the bonds alone": 32.2}, "other_conductivities_W_per_m_K": {"across c, at 300 K": {"pure": 36.1, "with_defects": 29.8}, "along c, at 300 K": {"pure": 35.5, "with_defects": 28.4}, "at 200 K": {"pure": 69.5, "with_defects": 50.1}, "at 400 K": {"pure": 24.7, "with_defects": 21.4}, "at 600 K": {"pure": 15.6, "with_defects": 14.3}, "with boundaries that limit free paths to 20 nm, at 300 K": {"pure": 12.7, "with_defects": 10.9}, "with boundaries that limit free paths to 100 nm, at 300 K": {"pure": 21.2, "with_defects": 17.0}, "with boundaries that limit free paths to 1000 nm, at 300 K": {"pure": 29.9, "with_defects": 23.8}}, "below_which_half_of_the_heat_is_carried_by_relaxation_times_at_300_K": {"frequency_THz": {"pure": 5.0}, "free_path_nm": {"pure": 49}}, "mean_scattering_rates_of_phonons_at_300_K_per_ns": {"2 THz": {"by_the_defects": 0.38, "by_their_mass_alone": 0.096, "by_their_bonds_alone": 0.22, "in_the_pure_crystal": 36}, "3 THz": {"by_the_defects": 2.9, "by_their_mass_alone": 0.6, "by_their_bonds_alone": 1.2, "in_the_pure_crystal": 81}, "4 THz": {"by_the_defects": 25, "by_their_mass_alone": 2.7, "by_their_bonds_alone": 4.4, "in_the_pure_crystal": 140}, "6 THz": {"by_the_defects": 150, "by_their_mass_alone": 45, "by_their_bonds_alone": 61, "in_the_pure_crystal": 280}, "8 THz": {"by_the_defects": 94, "by_their_mass_alone": 65, "by_their_bonds_alone": 89, "in_the_pure_crystal": 360}, "12 THz": {"by_the_defects": 120, "by_their_mass_alone": 30, "by_their_bonds_alone": 110, "in_the_pure_crystal": 380}}}, "lowest_resonance": {"frequency_THz": 4.9}, "the_guest's_neighbours": [{"to": "3 O", "distance_Å": 1.97, "stretching_constant_eV_per_Å2": 8.5}, {"to": "3 O", "distance_Å": 2.22, "stretching_constant_eV_per_Å2": 1.8}], "Al's_neighbours_in_the_pure_crystal": [{"to": "3 O", "distance_Å": 1.86, "stretching_constant_eV_per_Å2": 6.4}, {"to": "3 O", "distance_Å": 1.97, "stretching_constant_eV_per_Å2": 1.6}], "principal_stiffnesses_against_moving_that_atom_alone_eV_per_Å2": {"Mn": [10.0, 17.0, 17.0], "Al in the pure crystal": [19.0, 21.7, 21.7]}}}, "agreement": "At 300 K, 1e20 of these defects per cm³ lower the mean conductivity by 18% in r²SCAN, 17% in HSE06 and 18% in PBEsol. So the methods agree closely on the added resistivity, whose largest value is 1.10 times the smallest. Beside that of the Al that it replaces, the guest's mean stiffness is 25% lower in r²SCAN, 23% lower in HSE06 and 30% lower in PBEsol. In r²SCAN and HSE06 the changes of mass and of the bonds scatter about equally; in PBEsol the change of the bonds alone scatters more than that of mass. The lowest resonance is at 5.2 THz in r²SCAN, 5.2 THz in HSE06 and 4.9 THz in PBEsol.", "structure": {"host": {"cell_in_Å": {"r²SCAN": {"a": 4.754, "c": 12.98}, "HSE06": {"a": 4.751, "c": 12.973}, "PBEsol": {"a": 4.773, "c": 13.008}}, "sites_in_r²SCAN": [["Al", "12c", 0.0, 0.0, 0.1482], ["O", "18e", 0.3063, 0.0, 0.25]], "starting_structure": "a measured one from the Crystallography Open Database"}, "the_guest's_place_in_r²SCAN_as_fractions_of_the_cell": [0.0, 0.0, 0.134], "nearby_atoms_in_r²SCAN_in_Å_from_the_guest_with_x_along_a_and_y_in_the_plane_of_a_and_b": [["Mn", 0.0, 0.0, 0.0], ["O", 1.04, 1.54, -0.69], ["O", -1.85, 0.13, -0.69], ["O", 0.82, -1.67, -0.69], ["O", 1.53, 0.03, 1.6], ["O", -0.79, 1.31, 1.6], ["O", -0.74, -1.34, 1.6], ["Al", 0.0, 0.0, 2.76], ["Al", -2.37, 1.36, 0.68], ["Al", 0.01, -2.73, 0.68], ["Al", 2.36, 1.37, 0.68], ["Al", -2.4, -1.39, -1.5], ["Al", 0.0, 2.77, -1.5], ["Al", 2.4, -1.39, -1.5]]}, "notes": {"on all the methods": ["These values are for this defect alone, spread at random, with no clusters or precipitates. The higher concentrations may be far more than the crystal can dissolve.", "A charged defect comes with free carriers or with other defects that balance its charge, and their own scattering is left out, as is any heat that carriers conduct. For a shallow dopant, the free carriers can scatter more than the dopant does.", "The charge's pull on the ions is included only within the supercell. In 16 tests in r²SCAN, carrying it on to 11 Å by Coulomb's law typically raised the added resistivity by about 10% (from −4 to +21%), so it's probably a little low here, unless other charges screen that pull. The rates at the lowest frequencies typically rose by half, and at most nearly threefold, while some others fell. In 56 more tests it moved the lowest resonance by over 10% in about a tenth, and at most by a factor of two.", "Scattering by the defect's spin, or by its hopping between equivalent distortions, is left out.", "Spin–orbit coupling is left out.", "In r²SCAN, the added resistivity at 1e20 per cm³ changes by 0.31% without the finest mesh of wavevectors, by relaxation times, and by under 0.1% if the second neighbours' own force constants come from the strain alone.", "One of the pure crystal's shear moduli can be found from its long waves in two ways, which elasticity requires to agree. As speeds of sound, they differ by 7% in r²SCAN, probably from errors in the supercell's most distant force constants. ", "The pure crystal's own force constants and scattering rates were calculated once beforehand, in 304 core-hours, which the runs below leave out.", "VASP prints its BRMIX warning once in a charged cell's first, rough run, since that starts from neutral atoms' density. That one is harmless."]}, "run_times": ["r²SCAN relaxation in VASP (80 atoms): 1,238 s on 16 vCPUs (AMD EPYC).", "r²SCAN force constants in VASP, 2 runs (80 atoms): 580 to 1,414 s each on 16 vCPUs (AMD EPYC, Intel Xeon).", "the change in the force constants, and the supercell's stability, 4 runs: 1 to 2 s each on 4 vCPUs (AMD EPYC).", "r²SCAN relaxation in VASP (160 atoms): 1,934 s on 32 vCPUs (Intel Xeon).", "r²SCAN force constants in VASP, 3 runs (160 atoms): 1,082 to 1,722 s each on 32 vCPUs (AMD EPYC, Intel Xeon).", "the T-matrix, and the Boltzmann equation in phono3py, 3 runs: 175 to 284 s each on 16 vCPUs (AMD EPYC, Intel Xeon).", "the scattering's phase shifts, for any resonances, 3 runs: 66 to 86 s each on 16 vCPUs (AMD EPYC, Intel Xeon).", "HSE06 relaxation in VASP (80 atoms): 851 s on 16 vCPUs (Intel Xeon).", "HSE06 single point, with the orbitals' phases, in VASP (80 atoms): 565 s on 16 vCPUs (AMD EPYC).", "HSE06 force constants in VASP, 3 runs (80 atoms): 2,365 to 3,085 s each on 16 vCPUs (AMD EPYC, Intel Xeon).", "PBEsol relaxation in VASP (80 atoms): 186 s on 16 vCPUs (AMD EPYC).", "PBEsol force constants in VASP (80 atoms): 1,026 s on 16 vCPUs (AMD EPYC)."]}